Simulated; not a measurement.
{"formula": "Sr3WN4", "space_group": "Pmn2_1", "property": "point defect", "of": {"defect": "Nb on W's site"}, "method": {"name": "HSE06 supercell at one k-point, with the atoms held where r²SCAN left them after a search in PBEsol, and corrected for its size", "program": "VASP 6.6.1, with our DFT code for the band gap and the permittivities, and pydefect 0.10.1 for the correction", "known_error": "Only two deep acceptors' levels were checked, which were 0.06 and 0.13 eV deeper than measured; it binds localised holes less deeply than our study in r²SCAN, by up to 2 eV in the widest gaps."}, "notes": ["Charges from +3 to −1 were calculated, in a supercell of 64 atoms whose images lie 11.4 Å apart. There, at one mean-value k-point, away from Γ, VASP relaxed 18 defect structures with PBEsol, and then, with r²SCAN, the best at each charge that the defect held. A relaxation stops, often at its first step in the second functional, once it is predicted to gain under 4 meV more in the first or 8 meV in the second, and that gain is counted. One that runs out of steps may have up to 50 meV left. The size correction (after Kumagai and Oba) uses a static permittivity of 8.9 to 11.7 by axis.", "VASP then ran HSE06 on six of the defect's structures and on the perfect cell, with the atoms held. Those are the states that were stable in r²SCAN or might become so, with any other spin that lay lowest in PBEsol but that neither of the two could hold, and the hybrid hasn't tested any other charge. The valence-band top is the perfect cell's highest level, moved by r²SCAN's step from its k-point to the true top, and the gap of 3.1 eV is HSE06's by our DFT code. These values leave out spin–orbit coupling, which hardly changes the ground state's gap.", "Where Nb has a partly filled d or f shell, its levels are less sure, since its structures and spins come from semilocal functionals, and a hybrid too can misplace such a shell.", "Only the nearest neighbours are listed, so longer bonds may be left out.", "The remaining notes are on the crystal's structure and ground state.", "The gap in r²SCAN is typically 20 to 30% too narrow, by our tests."], "caution": "Some of these results are doubtful; see the notes after them.", "values": {"host_band_gap_eV": 3.13, "stable_charges": [2, 0, -1], "transition_levels": [{"charges": "+2/0", "above_valence_band_eV": 0.4, "below_conduction_band_eV": 2.73}, {"charges": "0/-1", "above_valence_band_eV": 0.68, "below_conduction_band_eV": 2.45}]}, "structure": {"cell": {"a": 7.922, "b": 6.885, "c": 5.69}, "sites": [["Sr", "2a", 0, 0.1437, 0], ["Sr", "4b", 0.2433, 0.3255, 0.4989], ["W", "2a", 0, 0.821, 0.4662], ["N", "2a", 0, 0.0878, 0.5459], ["N", "2a", 0, 0.8161, 0.142], ["N", "4b", 0.2023, 0.692, 0.5525]], "relaxed_in": "r²SCAN", "starting_structure": "a calculated one from the Open Quantum Materials Database"}, "ground_state": {"method": "r²SCAN", "program": "our DFT code", "energy_above_hull_meV_per_atom": 49, "magnetic_order": "none"}, "notes_on_the_results": {"notes": ["As the Fermi level rises through the gap, the defect's charge goes from +2 to 0, then −1. (+2/0) lies 0.40 eV above the valence-band top and 2.73 eV below the conduction-band bottom. It takes more than one electron at once (negative U), and there the charge +1 lies 0.57 eV higher. (0/−1) lies 0.68 eV above the valence-band top and 2.45 eV below the conduction-band bottom.", "Counting from the valence-band top, the study from r²SCAN's energies, in the same gap, has (+2/0) unsettled at 0.24 eV; (0/−1) at 0.83 eV. That study's energy at a charge of 0 isn't plain r²SCAN's, whose self-interaction tends to spread a carrier. The trapped hole's energy is taken from its orbital, as calculated in the same structure without that carrier.", "At a charge of −1, it has 4 N at 1.92 to 1.99 Å, where W had 4 N at 1.85 to 1.90 Å. At a charge of 0, with one unpaired electron and 91% of the atoms' spin on three N and one Nb, it has 4 N at 1.91 to 1.99 Å, where W had 4 N at 1.85 to 1.90 Å. At a charge of +2, with one unpaired electron and 83% of the atoms' spin on two N, it has 5 N at 1.92 to 2.25 Å, where W had 4 N at 1.85 to 1.90 Å, and lies 0.9 Å off the site, and one N atom has moved 1.4 Å off its site, and two N have formed a bond of 1.38 Å.", "At a charge of +3, HSE06 leaves a force of 2.2 eV/Å, net of any in the perfect cell, on an atom of a localised state that misses being stable by 0.16 eV, so that state might gain up to some tenths of an eV by relaxing. With self-interaction taken out, the study in r²SCAN traps a hole 0.83 eV from the valence-band top, at a charge of 0. Methods can differ by half an eV or more on such a carrier, even on one structure.", "HSE06 often makes so wide a gap too narrow, by a few tenths of an eV or, in the widest, by over 2 eV, so levels may lie further from one edge or both than is given, and one just inside the true gap may be missed.", "The remaining notes are on the crystal's structure and ground state.", "The crystal lies 49 meV per atom above another structure of this formula, one built by analogy with a form of Sr₃MoN₄, in space group C2/c."]}, "run_times": {"this_property": ["Our DFT code, r²SCAN single point (16 atoms, 36 k-points): 10 s on 4 vCPUs (AMD EPYC).", "Our DFT code, HSE06 single point with band energies (16 atoms, 36 k-points, bands at 1 k-point): 65 s on 16 vCPUs (AMD EPYC).", "Our DFT code, r²SCAN single point with band energies (16 atoms, 90 k-points, bands at 4 k-points): 20 s on 4 vCPUs (AMD EPYC).", "Our DFT code, r²SCAN DFPT Γ-point phonons, permittivity and Born charges with their ground state (16 atoms, 48 k-points, further k-points of its own for the field's response): 57 s on 16 vCPUs (AMD EPYC).", "pydefect, finite-size charge corrections, 29 runs: 2 to 3 s each on 4 vCPUs (AMD EPYC), summing to 71 s.", "Its runs, timed or not, include those on the perfect crystal, and the semilocal search for the defect's structures."]}}